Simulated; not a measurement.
{"formula": "Mg6GeO8", "space_group": "Fm-3m", "property": "electronic permittivity and Born charges", "method": {"name": "HSE06 perturbation theory, with the ions held, on the structure from r²SCAN", "program": "dft", "known_error": "In our tests of HSE06 on 19 crystals without moments, the electronic permittivity was typically 2% from the measured one, and at worst 35% too low."}, "notes": ["The indices and the reflectance, at normal incidence, hold well below the gap and above the vibrations, and the polarisability is by Clausius and Mossotti's relation.", "Tensors have x along a and y in the plane of a and b, and a Born tensor is that of the atom at its site's listed position, with a row for each direction of the field. An element's sites are numbered in the structure's order.", "The structure's stability wasn't tested in HSE06.", "The remaining notes are on the crystal's structure and ground state.", "The gap in r²SCAN is typically 20 to 30% too narrow, by our tests."], "structure": {"cell": {"a": 8.387}, "sites": [["Mg", "24d", 0, 0.25, 0.25], ["Ge", "4a", 0, 0, 0], ["O", "8c", 0.25, 0.25, 0.25], ["O", "24e", 0.2274, 0, 0]], "relaxed_in": "r²SCAN", "starting_structure": "a calculated one from the Alexandria database"}, "values": {"electronic_permittivity": 2.95, "refractive_index": 1.72, "principal_refractive_indices": [1.717, 1.717, 1.717], "birefringence": 0.0, "reflectance_below_the_gap": 0.07, "electronic_polarisability_Å3_per_formula_unit": 13.9, "electronic_permittivity_tensor": [[2.95, 0, 0], [0, 2.95, 0], [0, 0, 2.95]], "born_charges_e": [{"site": "Mg", "mean": 1.99, "tensor": [[2.02, 0, 0], [0, 1.98, 0.44], [0, 0.44, 1.98]]}, {"site": "Ge", "mean": 3.41}, {"site": "O1", "mean": -1.93}, {"site": "O2", "mean": -1.91, "tensor": [[-2.02, 0, 0], [0, -1.86, 0], [0, 0, -1.86]]}]}, "ground_state": {"method": "r²SCAN", "program": "dft", "energy_above_hull_meV_per_atom": 11, "magnetic_order": "none"}, "run_times": {"this_property": ["HSE06 single point (15 atoms, 16 k-points): 6 s on 16 vCPUs (AMD EPYC).", "HSE06 DFPT permittivity and Born charges with their ground state (15 atoms, 16 k-points, 32-point k-mesh for the field's response in a reduced basis, 2×2×2 k-mesh for the exact exchange in that response): 6.5 min on 16 vCPUs (Intel Xeon).", "Together these used 1.7 vCPU-hours."]}}